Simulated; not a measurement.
{"formula": "Ba2CeNbO6", "space_group": "C2/m", "property": "band gap and magnetic moments under pressure", "method": {"name": "r²SCAN+U (U = 1 eV on Ce), from cells of slightly less and more volume with the shape and atoms relaxed, at 0 K", "program": "dft", "known_error": "In our tests of r²SCAN on nine mostly stiff crystals without moments, the gap's dE/d ln V was on average 1.0 eV from the measured one and its dE/dP 7 meV per GPa, though a soft crystal's error per GPa can be many times that, and those tests say nothing of a magnet's slopes."}, "notes": ["The remaining notes are on the crystal's structure and ground state.", "In our tests on UO₂, CeO₂ and CeF₃, the gap in r²SCAN+U was about 1 to 3 eV too narrow (against the measured gaps in Chen and Kaltsoyannis, J. Phys. Chem. C 126, 11426, 2022; Lukens et al., Chemical Science, 2023; and Itoh et al., Journal of Luminescence, 2009).", "r²SCAN+U can choose the wrong magnetic order, or give one to a crystal that really has none."], "caution": "The crystal's structure or ground state is in some doubt; see the notes after the results.", "structure": {"cell": {"a": 10.5, "b": 6.072, "c": 6.138, "beta": 125.25}, "sites": [["Ba", "4i", 0.2484, 0, 0.7428], ["Ce", "2a", 0, 0, 0], ["Nb", "2d", 0, 0.5, 0.5], ["O", "4i", 0.2718, 0, 0.2048], ["O", "8j", 0.0365, 0.268, 0.3096]], "relaxed_in": "r²SCAN+U (U = 1 eV on Ce)", "starting_structure": "a calculated one from the Materials Project"}, "values": {"gap_slope_with_pressure_meV_per_GPa": -37.2, "gap_slope_with_log_volume_eV": 4.88, "least_direct_gap_slope_with_log_volume_eV": 4.83, "log_moment_slope_with_log_volume": 0.04, "hydrostatic_bulk_modulus_GPa": 131}, "ground_state": {"method": "r²SCAN+U", "program": "dft", "energy_above_hull_meV_per_atom": 0, "band_gap_eV": 0.52, "magnetic_order": "ferromagnetic", "kind_of_order_is_decided_in_this_method": false}, "notes_on_the_results": {"notes": ["With 2% less and more volume (steps of 0.02 in ln V), and the shape and atoms relaxed, in the same magnetic order, the pressure changes by +2.74 and −2.52 GPa, which is a bulk modulus of 131 GPa. Each 1% of volume changes a by 0.34%, b by 0.37% and c by 0.26%, and the angles too.", "The r²SCAN+U gap changes by −98 meV when squeezed and by +97 meV when stretched, so dE/d ln V is 4.88 eV and dE/dP is −37.2 meV per GPa.", "The least direct gap changes by −97 meV when squeezed and by +96 meV when stretched, so its dE/d ln V is 4.83 eV and its dE/dP is −36.7 meV per GPa.", "The integral of the spin density's size, which is 0.11 μB per atom, changes by −0.09% when squeezed and by +0.08% when stretched, so d ln m/d ln V is 0.04. The net moment doesn't change.", "The remaining notes are on the crystal's structure and ground state.", "The magnetic order is undecided, since the lowest states are too close to rank with confidence."]}, "run_times": {"this_property": ["r²SCAN+U relaxation in a fixed cell, 7 runs (10 atoms, 6×6×6 k-mesh, spin-polarised): from 31 s (1 step) to 2.1 min (6 steps) on 16 vCPUs (AMD EPYC), summing to 11 min.", "r²SCAN+U single point with band energies, 3 runs (10 atoms, 6×6×6 k-mesh, bands at 74 k-points, spin-polarised): 20 to 29 s each on 16 vCPUs (AMD EPYC), summing to 78 s.", "Together these used 3.3 vCPU-hours."]}}